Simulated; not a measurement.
{"formula": "Hf(CN2)2", "space_group": "Pbcn", "property": "elastic stiffness", "method": {"name": "r²SCAN, from the stresses under strains of about 1% with the atoms relaxed, at 0 K", "program": "dft", "known_error": "In our tests of r²SCAN on semiconductors and insulators without moments, the bulk modulus was typically 6% from the measured one (167 crystals), and the shear modulus 4%, mostly too high (57)."}, "notes": ["The constants are the independent ones, in Voigt's notation, with x along a and y in the plane of a and b.", "The first three moduli are a polycrystal's, as Hill's means of Reuss's and Voigt's bounds, and they give the sound speeds and the Debye temperature. The hydrostatic bulk modulus is a single crystal's, in the limit of zero pressure. The minimum conductivity is Cahill's estimate of what vibrations alone would carry in the same solid fully disordered, at high temperature, and isn't the crystal's.", "An elastically stable crystal can still have unstable vibrations.", "The values leave out spin–orbit coupling.", "The remaining notes are on the crystal's structure and ground state.", "The gap in r²SCAN is typically 20 to 30% too narrow, by our tests."], "caution": "Some of these results are doubtful; see the notes after them.", "structure": {"cell": {"a": 9.234, "b": 8.236, "c": 5.945}, "sites": [["Hf", "4c", 0, 0.1135, 0.25], ["C", "8d", 0.2353, 0.1449, 0.6118], ["N", "8d", 0.1208, 0.0744, 0.5607], ["N", "8d", 0.1546, 0.2872, 0.1579]], "relaxed_in": "r²SCAN", "starting_structure": "a calculated one from the Open Quantum Materials Database"}, "values": {"bulk_modulus_GPa": 57.3, "shear_modulus_GPa": 20.0, "young_modulus_GPa": 53.7, "poisson_ratio": 0.34, "elastically_stable": true, "elastic_constants_GPa": {"C11": 253, "C12": 132, "C13": 78.5, "C22": 77.3, "C23": 34.5, "C33": 65.5, "C44": 13.6, "C55": 33.5, "C66": 52.7}, "density_g_per_cm3": 3.8, "hydrostatic_bulk_modulus_GPa": 16.2, "bulk_modulus_bounds_GPa": [16.2, 98.5], "shear_modulus_bounds_GPa": [9.9, 30.0], "universal_anisotropy_index": 15, "bulk_over_shear_modulus": 2.87, "young_moduli_along_x_y_z_GPa": [20.1, 7.5, 36.3], "linear_compressibilities_along_x_y_z_per_TPa": [-45.9, 78.5, 29.0], "longitudinal_sound_speed_km_per_s": 4.7, "transverse_sound_speed_km_per_s": 2.29, "mean_sound_speed_km_per_s": 2.58, "debye_temperature_K": 303, "minimum_lattice_thermal_conductivity_W_per_m_K": 0.81}, "ground_state": {"method": "r²SCAN", "program": "dft", "energy_above_hull_meV_per_atom": 25, "magnetic_order": "none"}, "notes_on_the_results": {"notes": ["The crystal is so anisotropic that its polycrystal's moduli are only a rough guide."]}, "run_times": {"this_property": ["r²SCAN relaxation in a fixed cell for the elastic constants, 7 runs (28 atoms, 54 k-points): from 21 s (4 steps) to 40 s (6 steps) on 16 vCPUs (AMD EPYC), summing to 3.7 min."]}}